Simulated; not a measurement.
{"formula": "SrCaAgSb", "space_group": "F-43m", "property": "second-order optical susceptibility", "method": {"name": "r²SCAN perturbation theory to third order, for the electrons at low frequency with the ions held, on the structure from r²SCAN+rVV10", "program": "The DFT code, with our own scripts for the figures over directions", "known_error": "The error of these figures isn't known, since our tests against measurement counted no such run."}, "notes": ["The response has local fields but no excitons, and keeps r²SCAN's own gap, which is about 0.2 eV on its k-mesh, though a mesh can miss the band edges.", "A direction in square brackets is a lattice vector's.", "The values leave out spin–orbit coupling."], "caution": "Some of these results are doubtful; see the notes after them.", "structure": {"cell": {"a": 7.694}, "sites": [["Sr", "4a", 0, 0, 0], ["Ca", "4b", 0.5, 0.5, 0.5], ["Ag", "4c", 0.25, 0.25, 0.25], ["Sb", "4d", 0.75, 0.75, 0.75]], "relaxed_in": "r²SCAN+rVV10", "starting_structure": "a calculated one from the Alexandria database"}, "values": {"powder_d_pm_per_V": null, "largest_d_with_pump_and_harmonic_polarised_alike_pm_per_V": null}, "ground_state": {"method": "r²SCAN+rVV10", "program": "dft", "energy_above_hull_meV_per_atom": 113, "magnetic_order": "none"}, "notes_on_the_results": {"notes": ["This run failed a check, so its figures are only in these notes, as calculated, and aren't given as values. In r²SCAN+rVV10 the gap is only 0.14 eV, under our limit of 0.3 eV, below which a response of third order may be far off. In r²SCAN+rVV10 the least direct gap is only 0.29 eV, under our limit of 0.7 eV, below which a response of third order depends strongly on the gap, and may not be converged.", "d = χ⁽²⁾/2 in pm/V, with x, y and z along a, b and c: d₁₄ = −741, and symmetry gives the rest.", "Kurtz and Perry's root mean square over orientations, as for a powder, is 626 pm/V. With the pump and its harmonic polarised alike, d reaches 855 pm/V, along [111].", "The electrons' refractive index at low frequency is 6.800. Miller's ratio, the powder's d over the cube of the mean susceptibility of 45.2, is 0.007 pm/V. The run bounds its own numerical error at 1.86 pm/V in an entry of d.", "The remaining notes are on the crystal's structure and ground state.", "In r²SCAN+rVV10, a gap as narrow as this crystal's is often half the real one, or less."]}, "run_times": {"this_property": ["r²SCAN DFPT Raman tensors and χ⁽²⁾ with their ground state (4 atoms, 5×5×5 k-mesh, 8×8×8 k-mesh for the density and further k-points of its own for the field's response): 9.3 min on 16 vCPUs (Intel Xeon)."]}}